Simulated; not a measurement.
{"formula": "Hf2Co3Si", "space_group": "P6_3/mmc", "property": "plasma frequency and Fermi velocity", "method": {"name": "r²SCAN", "program": "The DFT code and BoltzTraP2 26.3.1", "known_error": "In our tests on 28 metals, its plasma frequencies missed the measured ones by 13% in the median and were mostly too high, most of all in the magnets Fe and FeSn, at 1.7 and 2.6 times the measured."}, "notes": ["BoltzTraP2 interpolated the bands from 700 irreducible k-points. The sums over the Fermi surface are at 300 K, without spin–orbit coupling. The plasma frequency is Drude's, unscreened. All electrons are taken to have one mean free path λ, which isn't calculated. Correlations that make electrons heavier are left out.", "The remaining notes are on the crystal's structure and ground state.", "r²SCAN puts the magnetic metals Cr, Fe and Co too low in energy beside many of their compounds, so one that has been made can seem unstable, most of all where that element is among its competing phases."], "values": {"plasma_frequency_eV": 3.25, "rms_fermi_velocity_1e5_m_per_s": 2.73, "resistivity_times_mean_free_path_1e-16_ohm_m2": 13.9, "lowest_plasma_frequency_eV": 2.5, "highest_plasma_frequency_eV": 4.38, "resistivity_times_mean_free_path_along_best_axis_1e-16_ohm_m2": 8.07, "resistivity_times_mean_free_path_along_worst_axis_1e-16_ohm_m2": 21.7}, "structure": {"cell": {"a": 4.963, "c": 7.511}, "sites": [["Hf", "4f", "1/3", "2/3", 0.06], ["Co", "6h", 0.8315, 0.663, 0.25], ["Si", "2a", 0, 0, 0]], "relaxed_in": "r²SCAN", "starting_structure": "a calculated one from the Open Quantum Materials Database"}, "ground_state": {"method": "r²SCAN", "program": "dft", "energy_above_hull_meV_per_atom": 41, "magnetic_order": "none"}, "notes_on_the_results": {"notes": ["The plasma frequency is 2.50 eV in the ab plane and 4.38 along c, with a root mean square of 3.25. On their own k-mesh, these sums have 0.72 states per eV and atom at the Fermi level.", "The resistivity times λ is 21.7 × 10⁻¹⁶ Ω m² in the ab plane and 8.07 along c, with a harmonic mean of 13.9."]}, "run_times": {"this_property": ["r²SCAN single point with band energies (12 atoms, 384 k-points, bands at 56 k-points): 14 s on 4 vCPUs (AMD EPYC).", "r²SCAN single point with band energies, 6 runs (12 atoms, 384 k-points): from 6 s (bands at 105 k-points) to 49 s (bands at 320 k-points) on 16 vCPUs, summing to 3.0 min.", "BoltzTraP2, band interpolation and Boltzmann transport, 4 runs (12 atoms): from 3 s (7 bands, 56 irreducible k-points) to 7 s (8 bands, 700 irreducible k-points) on 4 vCPUs (AMD EPYC), summing to 17 s.", "Together these used 50 vCPU-minutes."]}}